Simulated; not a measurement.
{"formula": "CaCu2In3", "space_group": "P6/mmm", "property": "Bader charges", "method": {"name": "r²SCAN, with Bader's analysis of the density", "program": "our DFT code", "known_error": "In our tests on over 100 crystals, our DFT code's and VASP's mean charges of an element differed by 0.01 e in the median, and by about 0.3 e at most, in perchlorates, where our DFT code's match a calculation with all the electrons."}, "notes": ["A Bader charge is not an oxidation state: in a salt it's usually smaller, and in an alloy it also counts how the atoms share the space.", "Our own script averages the atoms' charges, and gives any maximum of the density on a bond between two like atoms of a non-metal or metalloid to those atoms.", "Electrons between the atoms, as in an electride, count as an atom's unless the density has a maximum there."], "values": {"mean_charges_e": {"Ca": 1.41, "Cu": -0.39, "In": -0.21}, "mean_basin_volumes_Å3": {"Ca": 16.0, "Cu": 17.9, "In": 25.0}}, "structure": {"cell": {"a": 5.875, "c": 4.244}, "sites": [["Ca", "1a", 0, 0, 0], ["Cu", "2c", "1/3", "2/3", 0], ["In", "3g", 0.5, 0, 0.5]], "relaxed_in": "r²SCAN", "starting_structure": "a calculated one from the Alexandria database"}, "ground_state": {"method": "r²SCAN", "program": "our DFT code", "energy_above_hull_meV_per_atom": 117, "magnetic_order": "none"}, "run_times": {"this_property": ["Our DFT code, r²SCAN single point with Bader charges (6 atoms, 972 k-points): 16 s on 4 vCPUs (Intel Xeon)."]}}